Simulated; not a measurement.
{"formula": "ScCu2Ga", "space_group": "Fm-3m", "property": "a calculation that gave no result", "of": {"calculation": "a search for hops in a learned potential", "settings": {"ion": "Cu", "by": "vacancy"}}, "method": {"name": "a search for hops in a learned potential, for the crystal as relaxed in r²SCAN", "program": "UPET 0.3.1, and the DFT code"}, "structure": {"cell": {"a": 6.132}, "sites": [["Sc", "4a", 0, 0, 0], ["Cu", "8c", 0.25, 0.25, 0.25], ["Ga", "4b", 0.5, 0.5, 0.5]], "relaxed_in": "r²SCAN", "starting_structure": "a measured one from the Crystallography Open Database"}, "ground_state": {"method": "r²SCAN", "program": "dft", "energy_above_hull_meV_per_atom": 21, "magnetic_order": "none"}, "notes_on_the_results": {"notes": ["No barrier is given for Cu by vacancies, since the lowest path that was found between Cu's own sites needs a hop of 3.07 Å, while Ga's lie 2.66 Å from them, so that a cycle of jumps through those, which isn't tried, may be lower. So DFT had no sound path to calculate. The search ran in the learned potential PET-MAD, in a supercell of 64 atoms that repeats every 10.6 Å, with the crystal's lattice held. The vacancy and its saddles were then relaxed again in a cell of 256 atoms (17.3 Å), whose energies are given. Energies are counted from the vacancy's lowest form. The lowest hop is one of 3.07 Å along ⟨100⟩, with its saddle at 1.87 eV. Of 2 candidate hops, 1 was followed to a saddle. As the potential relaxes them, without DFT, the hops that it followed to a saddle cross the crystal in all three directions at 1.87 eV, which fails a check and may be far off. That figure doesn't count as a value. Every barrier, place, length and energy here, but the perfect crystal's, comes from structures that the learned potential relaxed and DFT didn't. Within one search, any second potential only recalculates the energies, with no atom moved, and its figures aren't given here."]}, "run_times": {"this_calculation": ["The learned potential PET-MAD, relaxations and nudged elastic bands for a vacancy's hops, then single points of the smaller cell in PET-OMat (63 atoms, at least 1 path, minima and saddles relaxed again with 255 atoms): 2.5 min on 16 vCPUs (AMD EPYC)."]}}